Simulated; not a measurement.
{"formula": "Ba6As3O", "space_group": "Cmc2_1", "property": "relaxed structure and formation energy", "method": {"name": "r²SCAN+rVV10", "program": "dft", "known_error": "On compounds with a large volume per atom in our tests, it missed measured formation enthalpies by 0.06 eV per atom and volumes by 1.7% on average. Its competing phases and elements may have used one too. Put on one zero, their energies agreed within 0.13 meV per atom in nine of ten, but about one magnetic run in fifty ended in another state."}, "notes": ["A learned potential took the relaxation's first steps, and DFT finished it. No distortion of lower symmetry was looked for, except any that an order of spins or orbitals brings, so the crystal may be unstable against one.", "The hull is built from a list of measured and predicted phases of these elements, in the same method. Most of those were relaxed by a learned potential and then loosely by DFT, which in a few left the potential's cell as it was.", "The states at the Fermi level are averaged over about 0.1 eV.", "A label such as Ba1 counts that element's sites, in the structure's order.", "The formation energy is relative to bcc Ba, grey As and O₂ molecules.", "Our list of phases has no other structure of this formula, so none was compared.", "r²SCAN+rVV10 can give a metal moments that are too large, or that the real one lacks, and can choose the wrong order."], "caution": "Some of these results are doubtful; see the notes after them.", "values": {"formation_energy_eV_per_atom": -1.536, "energy_above_hull_meV_per_atom": 73, "cohesive_energy_eV_per_atom": 4.07, "band_gap_eV": 0.0, "states_at_fermi_level_per_eV_per_atom": 0.27, "unenhanced_sommerfeld_coefficient_mJ_per_K2_per_mol_of_atoms": 0.63, "density_g_per_cm3": 4.64, "volume_Å3_per_atom": 38.12, "magnetic_order": "ferromagnetic", "kind_of_order_is_decided_in_this_method": false, "net_moment_μB_per_formula_unit": 0.88, "dimensions_of_bonding": 3, "is_polar": true, "nearest_neighbours_Å": {"Ba–O": 2.47, "Ba–As": 3.25}, "neighbours": {"Ba1": "1 O at 2.47 Å and 4 As (2 at 3.45 and 2 at 3.54 Å) [distorted BaOAs₄ square pyramid]", "Ba2 and Ba3": "1 O at 2.54 to 2.58 Å and 3 As at 3.30 to 3.39 Å [BaOAs₃, with angles of 88 to 138°]", "Ba4": "4 As at 3.25 to 3.37 Å [BaAs₄ tetrahedron, angles 100 to 125°]", "As1": "7 Ba (2 at 3.31, 3 at 3.32 and 2 at 3.37 Å)", "As2": "7 Ba at 3.25 to 3.54 Å", "O": "4 Ba (1 at 2.47, 2 at 2.54 and 1 at 2.58 Å)"}, "shortest_distances_of_other_pairs_Å": {"Ba–Ba": 3.81}, "lowest_mixture_of_other_formulas": [{"formula": "Ba4As2O", "space_group": "I4mm", "share_of_atoms": 0.7, "formation_energy_eV_per_atom": -1.807, "structure_is_by_analogy": true}, {"formula": "Ba5As3", "space_group": "P6_3/mcm", "share_of_atoms": 0.267, "formation_energy_eV_per_atom": -1.288, "structure_is_from": "the Materials Project"}, {"formula": "Ba", "share_of_atoms": 0.033}], "energy_above_that_mixture_meV_per_atom": 73}, "structure": {"cell": {"a": 12.676, "b": 15.778, "c": 7.624}, "sites": [["Ba", "4a", 0, 0.0394, 0], ["Ba", "4a", 0, 0.2118, 0.4726], ["Ba", "8b", 0.1502, 0.2598, 0.9932], ["Ba", "8b", 0.1534, 0.4836, 0.4587], ["As", "4a", 0, 0.3788, 0.7374], ["As", "8b", 0.1811, 0.1049, 0.69], ["O", "4a", 0, 0.1807, 0.1399]], "relaxed_in": "r²SCAN+rVV10", "before_relaxation": {"source": "a calculated one from the Alexandria database", "space_group": "Cmc2_1", "cell": {"a": 12.863, "b": 16.08, "c": 7.727}, "sites": [["Ba", "4a", 0, 0.0457, 0], ["Ba", "4a", 0, 0.2131, 0.4696], ["Ba", "8b", 0.1519, 0.2631, 0.9813], ["Ba", "8b", 0.1591, 0.4823, 0.4567], ["As", "4a", 0, 0.3833, 0.7353], ["As", "8b", 0.18, 0.1055, 0.687], ["O", "4a", 0, 0.1893, 0.1344]]}}, "notes_on_the_results": {"notes": ["Through its 4 As and 1 O, Ba1 shares edges with 8 Ba, and corners with 11 Ba (Ba–O/As–Ba 114 to 156°). Through their 3 As and 1 O, Ba2 and Ba3 each share edges with 4 Ba, and corners with 13 Ba (Ba–O/As–Ba 84 to 175°). Through its 4 As, Ba4 shares edges with 5 Ba, and corners with 14 Ba (Ba–As–Ba 87 to 175°).", "The magnetic order is undecided, since a rougher run with opposed spins, which are slight within the atomic spheres, ended near or below parallel spins and wasn't followed up.", "It has no gap, as the valence and conduction bands overlap, by at least 0.44 eV."]}, "run_times": {"relaxation_and_ground_state": ["The learned potential PET-MAD, first guess at the structure, which DFT may not use (20 atoms): 11 s on 4 vCPUs (Intel Xeon).", "r²SCAN+rVV10 single point, 11 runs: from 17 s (20 atoms, 54 k-points, light settings) to 83 s (20 atoms, 54 k-points, spin-polarised, light settings) on 16 vCPUs, summing to 7.6 min.", "r²SCAN+rVV10 relaxation, 4 runs (20 atoms): from 56 s (120 k-points, 4 steps) to 2.0 min (54 k-points, spin-polarised, 8 steps) on 16 vCPUs (AMD EPYC), summing to 5.8 min.", "r²SCAN+rVV10 single point with band energies, 3 runs (20 atoms, 120 k-points, spin-polarised): from 83 s (bands at 27 k-points) to 2.5 min (bands at 70 k-points) on 16 vCPUs (AMD EPYC), summing to 5.3 min.", "Together these used 5.0 vCPU-hours."]}}